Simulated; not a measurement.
{"formula": "Rh4IrZn5", "space_group": "P4/mmm", "property": "Mössbauer parameters", "of": {"nucleus": "193Ir"}, "method": {"name": "r²SCAN", "program": "our DFT code", "known_error": "In our tests its isomer shifts missed 7 measured ones by 0.12 mm/s on average, of a range of 2.5, but none was in an alloy."}, "notes": ["The parameters are for atoms at rest. They are calculated with harder PAW data than usual. Velocities are for the γ ray of 73 keV. The splitting has the sign of eQVzz, for the ground level's tabulated quadrupole moment Q of +751 mb (Stone, IAEA, INDC(NDS)-0833, 2021).", "The isomer shift is against Ir metal, from the density at the nucleus by a straight line that is fitted to the measured shifts of 7 sites. So few sites make the known error itself unsure, and five of them are complex ions, which we calculated in salts of our own choice. We have compared this nucleus's splitting with measurement in only one oxide, where they agreed.", "Spin–orbit coupling is left out, which can move the gradients at and beside Ir. In our tests it moved some heavy elements' by next to nothing, and Bi's in Bi₂Se₃ by over half.", "In our repeats, our DFT code's and VASP's largest splittings of this nucleus differed by over a quarter in 8 of 34 crystals."], "caution": "Some of these results are doubtful; see the notes after them.", "structure": {"cell": {"a": 2.987, "c": 14.959}, "sites": [["Rh", "2g", 0, 0, 0.2009], ["Rh", "2g", 0, 0, 0.4001], ["Ir", "1a", 0, 0, 0], ["Zn", "1d", 0.5, 0.5, 0.5], ["Zn", "2h", 0.5, 0.5, 0.1014], ["Zn", "2h", 0.5, 0.5, 0.3006]], "relaxed_in": "r²SCAN", "starting_structure": "a calculated one from the Alexandria database"}, "values": {"sites": {"Ir": {"isomer_shift_mm_per_s": -1.1}}}, "ground_state": {"method": "r²SCAN", "program": "our DFT code", "energy_above_hull_meV_per_atom": 18, "magnetic_order": "none"}, "notes_on_the_results": {"notes": ["At Ir, a coarser mesh of k-points changes the quadrupole splitting by 0.02 mm/s.", "So its gradient, in 10²¹ V/m², isn't given as a value: Vzz = +0.33 along c and η = 0.", "By Löwdin's projections, Ir's d orbitals hold 8.44 electrons, and dxy + dx²−y² − (dxz + dyz)/2 − dz² is −0.05, with z along the axis of Vzz. These counts move charge from anions to cations, so they compare only between sites with like neighbours, and to about 0.03 electron. A positive imbalance makes Vzz more positive, but uneven p orbitals, which aren't counted, often outweigh it."]}, "run_times": {"this_property": ["Our DFT code, r²SCAN single point with electric field gradients (10 atoms, 2,888 k-points, 800 eV cutoff): 52 s on 16 vCPUs (AMD EPYC).", "Our DFT code, r²SCAN single point with electric field gradients (10 atoms, 1,350 k-points, 800 eV cutoff): 85 s on 4 vCPUs (AMD EPYC).", "Our DFT code, r²SCAN single point (10 atoms, 676 k-points): 30 s on 4 vCPUs (AMD EPYC).", "Together these used 22 vCPU-minutes."]}}